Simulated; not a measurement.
{"formula": "Zr3Si", "space_group": "I4/mmm", "property": "plasma frequency and Fermi velocity", "method": {"name": "r²SCAN", "program": "The DFT code and BoltzTraP2 26.3.1", "known_error": "In our tests on 28 metals, its plasma frequencies missed the measured ones by 13% in the median and were mostly too high, most of all in the magnets Fe and FeSn, at 1.7 and 2.6 times the measured."}, "notes": ["BoltzTraP2 interpolated the bands from 264 irreducible k-points. The sums over the Fermi surface are at 300 K, without spin–orbit coupling. The plasma frequency is Drude's, unscreened. All electrons are taken to have one mean free path λ, which isn't calculated. Correlations that make electrons heavier are left out."], "values": {"plasma_frequency_eV": 4.16, "rms_fermi_velocity_1e5_m_per_s": 4.09, "resistivity_times_mean_free_path_1e-16_ohm_m2": 12.9, "lowest_plasma_frequency_eV": 3.51, "highest_plasma_frequency_eV": 4.45, "resistivity_times_mean_free_path_along_best_axis_1e-16_ohm_m2": 11.6, "resistivity_times_mean_free_path_along_worst_axis_1e-16_ohm_m2": 16.3}, "structure": {"cell": {"a": 4.182, "c": 9.272}, "sites": [["Zr", "2a", 0, 0, 0], ["Zr", "4d", 0, 0.5, 0.25], ["Si", "2b", 0, 0, 0.5]], "relaxed_in": "r²SCAN", "starting_structure": "a guess, made by putting other elements into a known structure and scaling its cell"}, "ground_state": {"method": "r²SCAN", "program": "dft", "energy_above_hull_meV_per_atom": 296, "magnetic_order": "none"}, "notes_on_the_results": {"notes": ["The plasma frequency is 4.45 eV in the ab plane and 3.51 along c, with a root mean square of 4.16. On their own k-mesh, these sums have 0.80 states per eV and atom at the Fermi level.", "The resistivity times λ is 11.6 × 10⁻¹⁶ Ω m² in the ab plane and 16.3 along c, with a harmonic mean of 12.9.", "The remaining notes are on the crystal's structure and ground state.", "Another structure of this formula, one from the Materials Project in space group P4_2/n, lies 272 meV per atom below the crystal."]}, "run_times": {"this_property": ["r²SCAN single point with band energies, 3 runs (4 atoms, 600 k-points): from 10 s (bands at 89 k-points) to 13 s (bands at 320 k-points) on 4 vCPUs (AMD EPYC), summing to 35 s.", "BoltzTraP2, band interpolation and Boltzmann transport, 2 runs (4 atoms, 4 bands): 5 s (89 irreducible k-points) and 6 s (264 irreducible k-points) on 4 vCPUs (Intel Xeon).", "Together these used 3.1 vCPU-minutes."]}}